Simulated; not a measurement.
{"material": "amorphous Y₀.₇Al₀.₃O₁.₅ on GaN", "family": "amorphous insulators on GaN and silicon carbide", "design": {"channel": "GaN", "host": "Y", "guest": "Al", "share": 0.3, "nitrogen": 0}, "what": "one cell of amorphous Y₀.₇Al₀.₃O₁.₅", "formula": "Al12Y28O60", "method": "Quenched from the melt with the learned potential PET-MAD, which also gave the vibrations, and relaxed with its cell in r²SCAN (our DFT code). The gap with vibrations is from one snapshot, so its difference from the gap at rest is noisy. A gap is at Γ. It passes over one filled level for every 20 anions, and up to as many empty ones that are spread over fewer than ten atoms. The optical permittivity is from r²SCAN in VASP.", "check_against_measurements": {"summary": "Barriers for holes were compared with 18 photoemission values from three groups, mostly of simple oxides on GaN. A change of insulator within one group's values was 0.63 eV off, against 1.03 eV for predicting no change, but among the metal oxides alone it was hardly better than predicting no change. Barriers for electrons failed the same check (1.6 eV off, no better than no change), and oxynitrides, the interface's own dipole and the other properties are unchecked.", "properties": {"barrier for holes": {"bar": "missed, with an error in a change of 0.63 eV, where 0.5 was allowed and predicting no change gives 1.03", "least_change_taken_as_resolved": "0.65 eV"}}, "failed": {"barrier for electrons": "an error in a change of 1.63 eV, against a bar of 0.50 and 1.60 for predicting no change"}}, "known_limit": "Against 12 measured cases on GaN and SiC, ten of this method's conduction edges were within about 0.8 eV, as often high as low. MgO's was about 3 eV too low, and that of an oxide of Al and Ti 1.5 eV too high. So a change in the barrier for electrons between insulators was no better than predicting none.", "caveats": ["By our own rule, a cell is partly crystallised if its cations' strongest Bragg peak is over half a perfect crystal's. Glassy ones have 0.15 to 0.4 of it, and some lie between.", "The hybrid's gaps of these glasses can miss those of real films by about 2 eV either way. Silica's is 9.9 eV against a measured 8.9 (Afanas'ev and Stesmans, 2000), and MgO's barriers on GaN are 2.3 eV for holes and 0.1 for electrons, against a measured 1.2 and 2.8 (Supardan and colleagues, 2019)."], "quench_ps": 13.8, "partly_crystallised": false, "density_g_cm3": 4.268, "optical_permittivity_zz": 3.347, "gap_ev": {"r2scan": 4.23, "hse06": 5.223, "dielectric_dependent_pbe0": 6.4, "dielectric_dependent_pbe0_with_vibrations": 6.198}, "cations": {"Al": {"anions_around": 4.083, "median_bond_angstrom": 1.769}, "Y": {"anions_around": 6.179, "median_bond_angstrom": 2.296}}, "largest_force_left_ev_angstrom": 0.055, "structure_from_learned_potential": {"lattice_angstrom": [[11.369, 0.0, 0.0], [0.0, 11.369, 0.0], [0.0, 0.0, 11.369]], "sites_fractional": [["O", 0.3771, 0.2706, 0.718], ["Y", 0.2351, 0.4713, 0.0697], ["O", 0.4355, 0.8448, 0.1827], ["O", 0.1765, 0.2981, 0.4628], ["Y", 0.5306, 0.6027, 0.5938], ["Y", 0.5456, 0.377, 0.2811], ["O", 0.1179, 0.362, 0.9745], ["Y", 0.216, 0.6667, 0.6492], ["O", 0.1668, 0.0633, 0.7445], ["O", 0.861, 0.8409, 0.4933], ["Al", 0.599, 0.8568, 0.8658], ["O", 0.2804, 0.7441, 0.3265], ["Y", 0.7079, 0.3794, 0.7334], ["O", 0.9019, 0.7495, 0.7055], ["O", 0.677, 0.9586, 0.9564], ["Al", 0.4062, 0.4178, 0.7625], ["Al", 0.035, 0.2491, 0.0343], ["Y", 0.4936, 0.8875, 0.6266], ["O", 0.068, 0.5468, 0.7019], ["Y", 0.2325, 0.2484, 0.861], ["O", 0.7029, 0.4996, 0.5739], ["O", 0.4886, 0.952, 0.8104], ["Y", 0.259, 0.9028, 0.2074], ["Al", 0.3815, 0.1953, 0.1021], ["O", 0.5455, 0.4889, 0.7818], ["O", 0.7036, 0.3928, 0.0714], ["O", 0.0875, 0.1288, 0.9554], ["O", 0.5511, 0.7586, 0.4716], ["O", 0.9289, 0.0698, 0.5921], ["Y", 0.1148, 0.6722, 0.3616], ["Y", 0.49, 0.5771, 0.9639], ["O", 0.1275, 0.2847, 0.6957], ["Al", 0.8362, 0.3989, 0.9854], ["O", 0.3197, 0.6385, 0.0061], ["O", 0.0292, 0.2434, 0.1879], ["O", 0.5261, 0.2381, 0.1347], ["O", 0.5254, 0.5429, 0.1552], ["O", 0.8927, 0.3633, 0.438], ["O", 0.1157, 0.5421, 0.2168], ["Y", 0.0061, 0.9724, 0.4329], ["Y", 0.8083, 0.9184, 0.6758], ["Al", 0.6479, 0.2497, 0.044], ["Al", 0.8027, 0.4949, 0.4564], ["O", 0.9048, 0.4652, 0.1094], ["O", 0.1484, 0.7537, 0.8213], ["O", 0.805, 0.9391, 0.1957], ["Y", 0.3243, 0.4213, 0.4773], ["O", 0.0477, 0.859, 0.2722], ["Y", 0.8578, 0.3138, 0.2545], ["Y", 0.5413, 0.1359, 0.4634], ["O", 0.7345, 0.4813, 0.3147], ["O", 0.6642, 0.9891, 0.5461], ["O", 0.8246, 0.491, 0.8661], ["O", 0.3578, 0.5024, 0.6445], ["O", 0.4247, 0.2728, 0.3943], ["O", 0.3953, 0.7314, 0.6594], ["O", 0.6526, 0.7425, 0.2442], ["Y", 0.5052, 0.1408, 0.7942], ["Al", 0.9428, 0.7246, 0.56], ["O", 0.4733, 0.5226, 0.4104], ["O", 0.6141, 0.0086, 0.3027], ["O", 0.1736, 0.0577, 0.4169], ["Al", 0.1994, 0.7217, 0.9651], ["O", 0.9074, 0.0045, 0.8212], ["O", 0.8746, 0.1067, 0.3526], ["Y", 0.2381, 0.1428, 0.5866], ["O", 0.3059, 0.3221, 0.1642], ["Al", 0.0014, 0.5834, 0.126], ["Y", 0.1951, 0.2101, 0.2917], ["O", 0.6453, 0.2386, 0.8901], ["Y", 0.8055, 0.1997, 0.5207], ["O", 0.2044, 0.8595, 0.0301], ["O", 0.3068, 0.0891, 0.1871], ["O", 0.3471, 0.4257, 0.904], ["Y", 0.6031, 0.8878, 0.1272], ["O", 0.0869, 0.7769, 0.5315], ["O", 0.0785, 0.6224, 0.999], ["Y", 0.0447, 0.4096, 0.5712], ["O", 0.6865, 0.2341, 0.3477], ["Y", 0.6954, 0.8574, 0.3999], ["O", 0.5852, 0.7428, 0.9723], ["O", 0.6526, 0.8113, 0.7287], ["O", 0.9633, 0.8949, 0.025], ["O", 0.179, 0.5455, 0.4883], ["O", 0.4142, 0.0597, 0.5842], ["Y", 0.4616, 0.6892, 0.2989], ["Y", 0.7244, 0.5876, 0.1612], ["Y", 0.9689, 0.6242, 0.8298], ["Al", 0.7452, 0.085, 0.2653], ["O", 0.382, 0.1657, 0.9498], ["Al", 0.933, 0.8477, 0.1671], ["O", 0.6332, 0.2282, 0.6225], ["O", 0.9001, 0.6932, 0.1678], ["O", 0.878, 0.3073, 0.6685], ["O", 0.8956, 0.2575, 0.9605], ["Y", 0.9829, 0.1709, 0.7562], ["Y", 0.8416, 0.038, 0.9972], ["O", 0.9182, 0.5971, 0.4762], ["Y", 0.1018, 0.944, 0.886], ["O", 0.7541, 0.1646, 0.1293]]}, "structure_after_r2scan": {"lattice_angstrom": [[11.576, 0.106, 0.013], [0.106, 11.334, -0.109], [0.013, -0.109, 11.19]], "sites_fractional": [["O", 0.378, 0.2756, 0.7143], ["Y", 0.2298, 0.4751, 0.0746], ["O", 0.4374, 0.8541, 0.191], ["O", 0.1831, 0.2963, 0.4593], ["Y", 0.5314, 0.6071, 0.5965], ["Y", 0.5546, 0.3818, 0.2872], ["O", 0.1149, 0.3663, 0.9753], ["Y", 0.2172, 0.6662, 0.6521], ["O", 0.1538, 0.0445, 0.7201], ["O", 0.8602, 0.8372, 0.4966], ["Al", 0.5983, 0.851, 0.8607], ["O", 0.2818, 0.7436, 0.3245], ["Y", 0.709, 0.3823, 0.7358], ["O", 0.9025, 0.7499, 0.7129], ["O", 0.6858, 0.9456, 0.9489], ["Al", 0.4081, 0.4215, 0.7625], ["Al", 0.0362, 0.2487, 0.027], ["Y", 0.4916, 0.8886, 0.6226], ["O", 0.0708, 0.5444, 0.705], ["Y", 0.2349, 0.2599, 0.8585], ["O", 0.7026, 0.4978, 0.5744], ["O", 0.4972, 0.9569, 0.8081], ["Y", 0.2612, 0.9085, 0.2133], ["Al", 0.3821, 0.201, 0.1031], ["O", 0.5441, 0.4887, 0.7863], ["O", 0.71, 0.3872, 0.0776], ["O", 0.0975, 0.1345, 0.9404], ["O", 0.5528, 0.7591, 0.4695], ["O", 0.9193, 0.0661, 0.592], ["Y", 0.1208, 0.675, 0.3635], ["Y", 0.4813, 0.5806, 0.969], ["O", 0.1289, 0.2787, 0.6924], ["Al", 0.8375, 0.3963, 0.9863], ["O", 0.3143, 0.6428, 0.024], ["O", 0.025, 0.2369, 0.1815], ["O", 0.5239, 0.246, 0.1345], ["O", 0.5298, 0.5437, 0.1554], ["O", 0.8948, 0.3614, 0.4356], ["O", 0.1077, 0.539, 0.2229], ["Y", 0.0045, 0.9691, 0.4372], ["Y", 0.8025, 0.9166, 0.6806], ["Al", 0.6461, 0.2498, 0.0451], ["Al", 0.8056, 0.4938, 0.4593], ["O", 0.9047, 0.4633, 0.1115], ["O", 0.1504, 0.7499, 0.8267], ["O", 0.8039, 0.936, 0.1946], ["Y", 0.3284, 0.4201, 0.4775], ["O", 0.0427, 0.8517, 0.2747], ["Y", 0.856, 0.311, 0.2502], ["Y", 0.546, 0.1364, 0.463], ["O", 0.7371, 0.4844, 0.3166], ["O", 0.6619, 0.986, 0.5505], ["O", 0.824, 0.4933, 0.8709], ["O", 0.361, 0.5081, 0.6459], ["O", 0.4383, 0.2783, 0.3964], ["O", 0.3912, 0.7368, 0.6554], ["O", 0.6503, 0.744, 0.2401], ["Y", 0.5071, 0.1462, 0.7895], ["Al", 0.9436, 0.723, 0.5648], ["O", 0.4726, 0.526, 0.412], ["O", 0.6186, 0.0093, 0.305], ["O", 0.1701, 0.052, 0.4061], ["Al", 0.1961, 0.7247, 0.9751], ["O", 0.9096, 0.0046, 0.8205], ["O", 0.8755, 0.1036, 0.3507], ["Y", 0.2376, 0.1367, 0.5798], ["O", 0.2983, 0.3238, 0.1654], ["Al", 0.9971, 0.5819, 0.1296], ["Y", 0.1867, 0.2091, 0.2849], ["O", 0.6445, 0.239, 0.8893], ["Y", 0.8059, 0.2017, 0.5207], ["O", 0.2031, 0.8668, 0.0337], ["O", 0.3106, 0.0933, 0.1863], ["O", 0.3418, 0.4341, 0.9031], ["Y", 0.6009, 0.8899, 0.1261], ["O", 0.0839, 0.7753, 0.536], ["O", 0.0784, 0.6251, 0.0061], ["Y", 0.0481, 0.4099, 0.5676], ["O", 0.6908, 0.234, 0.3481], ["Y", 0.6974, 0.8553, 0.4005], ["O", 0.5734, 0.7447, 0.971], ["O", 0.647, 0.7978, 0.7209], ["O", 0.9664, 0.8948, 0.0244], ["O", 0.1813, 0.5438, 0.4893], ["O", 0.4156, 0.0624, 0.5804], ["Y", 0.4633, 0.6916, 0.2978], ["Y", 0.7251, 0.5869, 0.1586], ["Y", 0.9707, 0.6231, 0.8348], ["Al", 0.747, 0.0826, 0.2653], ["O", 0.3825, 0.1732, 0.9471], ["Al", 0.932, 0.8453, 0.1661], ["O", 0.6361, 0.229, 0.6239], ["O", 0.8935, 0.693, 0.1627], ["O", 0.8787, 0.3088, 0.6695], ["O", 0.8977, 0.2546, 0.9575], ["Y", 0.9852, 0.1679, 0.7521], ["Y", 0.8399, 0.0331, 0.9962], ["O", 0.9203, 0.5911, 0.4852], ["Y", 0.1007, 0.9427, 0.8803], ["O", 0.7483, 0.1591, 0.1267]]}, "run_times": ["r²SCAN and HSE06 on the channel's crystal in our DFT code (4 atoms): 11 s on 16 vCPUs (Intel Xeon).", "melt, quench and vibrations of the glass with PET-MAD, 6 runs (100 atoms): 963 to 3,438 s each on 4 vCPUs (AMD EPYC, Intel Xeon).", "r²SCAN relaxation of the glass in our DFT code, 6 runs (100 atoms): 77 to 180 s each on 16 vCPUs (AMD EPYC, Intel Xeon).", "levels of the glass in our DFT code, once with HSE06 and twice with dielectric-dependent PBE0, 6 runs (100 atoms): 174 to 291 s each on 16 vCPUs (AMD EPYC, Intel Xeon).", "melt and quench of the insulator on the channel with PET-MAD, 10 runs (287 atoms): 664 to 2,624 s each on 16 vCPUs (AMD EPYC, Intel Xeon).", "r²SCAN relaxation of the stack in our DFT code, 10 runs (377 atoms): 373 to 701 s each on 16 vCPUs (AMD EPYC, Intel Xeon)."]}